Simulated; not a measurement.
{"formula": "Ca2MgIn8", "space_group": "P4/mmm", "property": "Bader charges", "method": {"name": "r²SCAN, with Bader's analysis of the density", "program": "our DFT code", "known_error": "In our tests on over 100 crystals, our DFT code's and VASP's mean charges of an element differed by 0.01 e in the median, and by about 0.3 e at most, in perchlorates, where our DFT code's match a calculation with all the electrons."}, "notes": ["Sites are numbered by element in the order of the structure's list, and are given only where an element's atoms differ by 0.05 e or more.", "A Bader charge is not an oxidation state: in a salt it's usually smaller, and in an alloy it also counts how the atoms share the space.", "Our own script averages the atoms' charges, and gives any maximum of the density on a bond between two like atoms of a non-metal or metalloid to those atoms.", "Electrons between the atoms, as in an electride, count as an atom's unless the density has a maximum there."], "values": {"mean_charges_e": {"Ca": 1.3, "Mg": 1.49, "In": -0.51}, "charges_of_unlike_sites_e": {"In1": -0.45, "In2": -0.37, "In3": -0.61}, "mean_basin_volumes_Å3": {"Ca": 14.7, "Mg": 6.9, "In": 31.4}}, "structure": {"cell": {"a": 4.871, "c": 12.107}, "sites": [["Ca", "2g", 0, 0, 0.316], ["Mg", "1a", 0, 0, 0], ["In", "2e", 0, 0.5, 0.5], ["In", "2h", 0.5, 0.5, 0.3096], ["In", "4i", 0, 0.5, 0.1356]], "relaxed_in": "r²SCAN", "starting_structure": "a calculated one from the Alexandria database"}, "ground_state": {"method": "r²SCAN", "program": "our DFT code", "energy_above_hull_meV_per_atom": 51, "magnetic_order": "none"}, "run_times": {"this_property": ["Our DFT code, r²SCAN single point with Bader charges (11 atoms, 294 k-points): 27 s on 4 vCPUs (AMD EPYC)."]}}